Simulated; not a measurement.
{"formula": "BaCa4Pd2", "space_group": "Ima2", "property": "orbital make-up of the electronic states", "method": {"name": "r²SCAN, with Löwdin's projections of the states", "program": "our DFT code", "known_error": "In our tests on 61 crystals, our DFT code and VASP agreed within 0.05 eV on a centre and 1 point on a share nine times in ten, but another choice of orbitals often changes a share by 10 to 60% of itself, and typically moves a centre by 0.1 eV, or by 0.3 for an early metal's d and 0.7 for a metal's p."}, "notes": ["Our DFT code projects the states on free atoms' orbitals, made orthogonal by Löwdin's method, and our own script averages over energy, so counts and shares are approximate.", "A shell's centre is the mean energy of the middle 80% of its filled states, over all its element's atoms, and its marks are the means around their 10% and 90% points. Its count includes its share of the bonds, so a formally empty shell has one too.", "Energies are from the Fermi level, and states are counted down to −12 eV, or −17 for Ba 5p. A shell may have gaps between its marks, so its centre is a mean and needn't be a level. Weight in a distant band can pull a mark far out, and the centre too.", "Densities of states are of both spins, and are converged to about 5%, except beside narrow peaks and in dips. Those at the Fermi level are averaged over about 0.1 eV, so beside a steep edge they take in its tail.", "The rest of the states lies in shells that aren't named, such as most elements' outer s, or in no orbital, as between the atoms. Most metals' empty p shells aren't projected on, so their neighbours' counts and shares take in part of that weight.", "The empty d shells of Ba and Ca are projected on for the shares, and not for the counts.", "The d shells of Ba and Ca are wide enough to take in part of the neighbours' states, so their weight at the Fermi level can be too high.", "These states are calculated without spin–orbit coupling, which would split Ba 5p."], "values": {"filled_shells": {"Ba 5p": {"electrons_per_atom": 6.0, "centre_eV": -14.37, "lower_mark_eV": -14.4, "upper_mark_eV": -14.3}, "Pd 4d": {"electrons_per_atom": 9.7, "centre_eV": -2.97, "lower_mark_eV": -3.3, "upper_mark_eV": -2.7}}, "states_at_the_fermi_level_per_eV_per_atom": 0.66, "mean_states_per_eV_per_atom_in_ranges_from_the_fermi_level": {"−1.5 to 0 eV": 0.52, "−0.3 to 0 eV": 0.59, "0 to 0.3 eV": 0.65, "0 to 1.5 eV": 0.91}, "shares_at_the_fermi_level_percent": {"Ca 3d": 40, "Ba 5d": 25, "Pd 4d": 3, "the rest": 32}, "states_at_the_fermi_level_per_eV_per_atom_of_its_element": {"Ba 5d": 1.16, "Ca 3d": 0.46, "Pd 4d": 0.073}}, "structure": {"cell": {"a": 8.233, "b": 17.03, "c": 6.879}, "sites": [["Ba", "4b", 0.25, 0.1141, 0], ["Ca", "4b", 0.25, 0.5044, 0.0091], ["Ca", "4b", 0.25, 0.613, 0.5216], ["Ca", "8c", 0.0093, 0.6818, 0.9686], ["Pd", "4a", 0, 0, 0.2267], ["Pd", "4b", 0.25, 0.7385, 0.2342]], "relaxed_in": "r²SCAN", "starting_structure": "a calculated one from the Alexandria database"}, "ground_state": {"method": "r²SCAN", "program": "our DFT code", "energy_above_hull_meV_per_atom": 83, "magnetic_order": "none"}, "notes_on_the_results": {"notes": ["Within 1.5 eV of the Fermi level the density of states, per eV and atom and averaged over about 0.1 eV, is highest (1.41) at the upper end of that range. Within 1.5 eV of the Fermi level it is lowest (0.38) at −1.25 eV."]}, "run_times": {"this_property": ["Our DFT code, r²SCAN single point with density of states, 2 runs (14 atoms, 6×6×6 k-mesh, 11×11×11 k-mesh for the density of states): 1.9 to 2.2 min each on 16 vCPUs (AMD EPYC).", "Of these, the runs added for the analysis of the shells (methods run: r²SCAN) used 36 vCPU-minutes.", "Of these, the runs added for the analysis of the Fermi level (methods run: r²SCAN) used 31 vCPU-minutes.", "A calculation may also rest on runs that weren't added for it."]}}